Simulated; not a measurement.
{"formula": "BaLaSi2", "space_group": "Cmcm", "property": "phonon-limited electrical resistivity", "method": {"name": "An attempt at harmonic phonons and their coupling to the electrons by linear response in r²SCAN, without spin–orbit coupling, and then at the Boltzmann equation, whose result our own script scales to the converged plasma energy", "program": "dft", "known_error": "In our tests it gave 0.35 to 1.6 times the measured resistivities of 37 compounds, and typically 0.85 times."}, "notes": ["By Drude's formula, the resistivity is scaled from the plasma energy on the Fermi surface's mesh to the converged one. The mean free path isn't scaled, and its change with the mesh isn't given. With an eighth of the points on the mesh for the Fermi surface, the resistivity comes out within 1%, and the wire's differs by under 1%. The full mesh's density of states is within 3% of the converged one. The phonons' own mesh wasn't refined. At q = (0, 0, 0.5), q = (0, 1, 0), q = (0.5, 0.5, 0) and q = (0.5, 0.5, 0.5) in the reciprocal axes of the cell that is given, where a distortion would double the primitive cell, the phonons are merely interpolated, so an instability there could be missed."], "caution": "Some of these results are doubtful; see the notes after them.", "values": {"resistivity_300K_microohm_cm": null}, "structure": {"cell": {"a": 4.662, "b": 15.072, "c": 6.759}, "sites": [["Ba", "4c", 0, 0.2216, 0.25], ["La", "4c", 0, 0.9518, 0.25], ["Si", "8f", 0, 0.4258, 0.5692]], "relaxed_in": "r²SCAN", "starting_structure": "a calculated one from the Materials Project"}, "ground_state": {"method": "r²SCAN", "program": "dft", "energy_above_hull_meV_per_atom": 0, "magnetic_order": "antiferromagnetic"}, "notes_on_the_results": {"notes": ["No value is given. The ground state has moments, which a run in PBEsol didn't keep, and this calculation is of the crystal without them.", "The run for the linear response has 3.3 times as many states at the Fermi level as the ground state's, so its coupling could be that of another state. Relaxed again, its volume is 1.4% smaller. The run's numbers follow all the same. They may be far off.", "The DFT code relaxed the crystal again in r²SCAN, where its volume is 1.4% smaller. Linear response gave its harmonic phonons and their coupling to the electrons, on a mesh that stands for a supercell 12 Å wide. The electrons' smearing of 0.4 eV, with which the phonons were calculated, can hide a weak charge-density wave. For the sums over the Fermi surface, the phonons and their coupling were interpolated onto a much denser mesh.", "By the Boltzmann equation, phonons give a perfect crystal 63.1 μΩ cm at 300 K, as the inverse of its mean conductivity. It is 55.7 along a, 70.0 along b and 65.3 along c.", "Carriers, in r²SCAN: a plasma energy of 2.66 eV, 0.64 states per eV per atom at the Fermi level, and a root mean square speed of 0.35 × 10⁶ m/s. The plasma energy is a root mean square over directions. It is 2.74 along a, 2.62 along b and 2.62 along c.", "Scattering: λ = 0.34, and λ_tr = 0.39 with each collision counted by how much it turns the current. Half of λ_tr comes from phonons under 10.0 meV. The lifetime, by Drude's formula, is 10.9 fs.", "In μΩ cm, the resistivity is 1207 λ_tr over the square of the plasma energy in eV, times 0.97 for how fully 300 K excites the phonons, and times 0.98 for the rest: the current favours the states that scatter least, and the bands change within kT of the Fermi level. With only the temperature and the phonons' excitation changed, as in Ziman's formula, it rises by 0.355% per K at 300 K, and falls to 11.8 μΩ cm at 77 K, where that formula errs high. Half of the resistivity at 77 K comes from phonons under 9.2 meV.", "The mean free path, weighted by the current, is 4.19 nm. A square wire 8 nm wide along a, the best of three directions at right angles, would have 76.9 μΩ cm, if its walls scatter every electron diffusely. Wires in other directions may differ: in our two tests on cubic metals, they gave up to 7% more in NiAl, and about twice as much in ReO₃.", "The remaining notes are on the crystal's structure and ground state.", "Only some starts reach its moments, and DFT often gives such a metal moments that the real one lacks, so this one's may not be real."]}, "run_times": {"this_property": ["r²SCAN single point, 2 runs (8 atoms): 9 s (48 k-points) and 15 s (384 k-points) on 4 vCPUs (Intel Xeon).", "r²SCAN relaxation (8 atoms, 162 k-points, 5 steps): 37 s on 4 vCPUs (Intel Xeon Platinum 8375C).", "r²SCAN DFPT electron–phonon coupling with its ground state, Boltzmann resistivity and Eliashberg equations (8 atoms, 162 k-points, 6-point q-mesh, 3,072-point fine k- and q-mesh): 75 min on 60 vCPUs (Intel Xeon).", "Together these used 75 vCPU-hours."]}}